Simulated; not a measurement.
{"formula": "AgCuCdSiSe4", "space_group": "I-4", "property": "point defect", "of": {"defect": "N on Se's site"}, "method": {"name": "r²SCAN supercell at one k-point, searched from several starting structures in PBEsol, corrected for its size, and set against HSE06's band edges", "program": "VASP 6.6.1, with our DFT code for the band edges and the permittivity, and pydefect 0.10.1 for the correction", "known_error": "Twenty-four acceptors' levels were 0.26 eV from measured ones on average, and mostly too deep, and localised holes were up to 0.8 eV too deep; formation energies were 0.5 eV off for Schottky and Frenkel pairs, nearly all in halides, and a like calculation of neutral oxygen vacancies was 0.8 eV off."}, "notes": ["Charges from +1 to −1 were calculated, in a supercell of 48 atoms whose images lie 10.8 Å apart. There, at one mean-value k-point, away from Γ, VASP relaxed nine defect structures with PBEsol, and then, with r²SCAN, the best at each charge that the defect held. A relaxation stops, often at its first step in the second functional, once it is predicted to gain under 4 meV more in the first or 8 meV in the second, and that gain is counted. One that runs out of steps may have up to 50 meV left. The size correction (after Kumagai and Oba) uses a static permittivity of 10.1 to 11.6 by axis.", "N₂ is taken as no richer than at 1000 K and 1 bar, and all else is at 0 K.", "Only the nearest neighbours are listed, so longer bonds may be left out.", "The remaining notes are on the crystal's structure and ground state.", "r²SCAN puts Cu's and Ag's filled d levels too high, so such a compound's gap is typically 0.6 to 1.1 eV too narrow, and can close."], "caution": "Some of these results are doubtful; see the notes after them.", "structure": {"cell": {"a": 5.832, "c": 11.269}, "sites": [["Ag", "2a", 0, 0, 0], ["Cu", "2b", 0, 0, 0.5], ["Cd", "2c", 0, 0.5, 0.25], ["Si", "2d", 0, 0.5, 0.75], ["Se", "8g", 0.2054, 0.2622, 0.6265]], "relaxed_in": "r²SCAN", "starting_structure": "a calculated one from the Open Quantum Materials Database"}, "values": {"host_band_gap_eV": 1.37, "stable_charges": [0, -1], "further_charges_may_be_stable": true, "transition_levels": [{"charges": "0/-1", "above_valence_band_eV": 0.38, "below_conduction_band_eV": 0.99}], "formation_energy_with_fermi_level_at_valence_band_top_eV": {"0": 3.28, "-1": 3.67}, "formation_energy_with_fermi_level_in_mid_gap_eV": 2.98, "growth_for_these_energies": {"favours_the_defect": "most", "chemical_potentials_from_elements_at_0_K_eV": {"N": -1.87, "Se": -0.54}, "in_equilibrium_with": ["the phases into which the crystal would decompose, in its place", "elemental Ag", "solid Ag₈SiSe₆ from Alexandria", "solid SiSe₂ (structure by analogy)", "solid Si₃N₄ from the Materials Project"]}, "unpaired_electrons": {"0": 1, "-1": 0}}, "ground_state": {"method": "r²SCAN", "program": "our DFT code", "energy_above_hull_meV_per_atom": 12, "magnetic_order": "none"}, "notes_on_the_results": {"notes": ["Aligned by the mean electrostatic potential, HSE06's valence-band top lies 0.55 eV below r²SCAN's, and its conduction-band bottom 0.17 eV above r²SCAN's, whose gap is 0.66 eV with the supercell's settings. Unless it is said below, a deep level stays put while those edges move, so its depth changes by that edge's shift.", "At the level (0/−1) the hole is localised on a single Cu (one with 1 N and 3 Se neighbours), though it is at the point of spreading. Its energy is taken from the orbital that it empties, in the distorted cell with that orbital filled, since r²SCAN would spread it out, and moves with the valence-band top from r²SCAN to HSE06. In our tests holes that spread this far over their neighbours came out 0.2 to 0.3 eV too deep in a cell of the usual size. It isn't known whether the defect can turn positive, since no starting structure put a second hole into the first one's distortion.", "At a charge of −1, it has 1 Si at 1.67 Å, 1 Cu at 1.95 Å, 1 Cd at 2.23 Å and 1 Ag at 2.24 Å, where Se had 1 Si at 2.30 Å, 1 Cu at 2.41 Å, 1 Ag at 2.63 Å and 1 Cd at 2.69 Å, and lies 0.3 Å off the site. At a charge of 0 the defect has the localised hole. 47% of its orbital is on one Cu, with 10% on one N, 8% on one Ag and 6% on one Se nearby. The Cu's bond to N, of 1.95 Å, shortens by 0.02 Å, and its 3 bonds to Se, of 2.54 to 2.58 Å, change by between −0.05 and +0.14 Å.", "These energies put the crystal 12 meV per atom above its competing phases of other formulas, which is within the functional's error, so it is taken as level with them, which narrows the chemical potentials' range or fixes them.", "The following capture's numbers are only for information, and aren't settled, since the carrier is loosely trapped, and in GaN such a one's emission came out 0.8 eV too low. At a charge of 0 the defect can capture an electron from the conduction-band bottom, which frees 0.99 eV. The atoms then move, by 3.1 amu^½ Å in mass-weighted distance, and give 0.18 eV to phonons, so the emission peaks at 0.81 eV. Of that relaxation, 0.07 eV is the correction for the cell's size, mostly for the ions' polarisation beyond it. The motion and its forces are only those within the cell. By the forces that set off that motion, the phonons' mean energy is 45 meV, and so the Huang–Rhys factor is 3.9. That makes the band 0.21 eV wide at half its height in the cold, and 0.25 eV at 300 K. The two states' parabolas cross 0.94 eV up, which is the classical barrier to capture without light. Any error in HSE06's gap passes into these energies."]}, "run_times": {"this_property": ["Our DFT code, r²SCAN single point (8 atoms, 4×4×4 k-mesh): 8 s on 4 vCPUs (AMD EPYC).", "Our DFT code, HSE06 single point with band energies (8 atoms, 75 k-points, bands at 1 k-point): 58 s on 16 vCPUs (AMD EPYC).", "Our DFT code, r²SCAN single point with band energies (8 atoms, 5×5×5 k-mesh, bands at 4 k-points): 15 s on 4 vCPUs (AMD EPYC).", "Our DFT code, r²SCAN DFPT Γ-point phonons, permittivity and Born charges with their ground state (8 atoms, 200 k-points, further k-points of its own for the field's response): 75 s on 16 vCPUs (AMD EPYC).", "pydefect, finite-size charge corrections, 11 runs: 2 to 3 s each on 4 vCPUs (AMD EPYC), summing to 27 s.", "Its runs, timed or not, include those on the perfect crystal, and any on an element, but not those behind its hull of competing phases."]}}